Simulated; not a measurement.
{"formula": "Pd2CuBi", "space_group": "Fm-3m", "property": "plasma frequency and Fermi velocity", "method": {"name": "r²SCAN", "program": "The DFT code and BoltzTraP2 26.3.1", "known_error": "In our tests on 28 metals, its plasma frequencies missed the measured ones by 13% in the median and were mostly too high, most of all in the magnets Fe and FeSn, at 1.7 and 2.6 times the measured."}, "notes": ["BoltzTraP2 interpolated the bands from 120 irreducible k-points. The sums over the Fermi surface are at 300 K, without spin–orbit coupling. The plasma frequency is Drude's, unscreened. All electrons are taken to have one mean free path λ, which isn't calculated. Correlations that make electrons heavier are left out."], "structure": {"cell": {"a": 6.463}, "sites": [["Pd", "8c", 0.25, 0.25, 0.25], ["Cu", "4a", 0, 0, 0], ["Bi", "4b", 0.5, 0.5, 0.5]], "relaxed_in": "r²SCAN", "starting_structure": "a calculated one from the Alexandria database"}, "values": {"plasma_frequency_eV": 6.09, "rms_fermi_velocity_1e5_m_per_s": 8.42, "resistivity_times_mean_free_path_1e-16_ohm_m2": 11.2}, "ground_state": {"method": "r²SCAN", "program": "dft", "energy_above_hull_meV_per_atom": 97, "magnetic_order": "none"}, "notes_on_the_results": {"notes": ["On their own k-mesh, these sums have 0.34 states per eV and atom at the Fermi level."]}, "run_times": {"this_property": ["r²SCAN single point with band energies, 3 runs (4 atoms, 9×9×9 k-mesh): from 5 s (bands at 47 k-points) to 9 s (bands at 320 k-points) on 4 vCPUs (AMD EPYC), summing to 19 s.", "BoltzTraP2, band interpolation and Boltzmann transport, 2 runs (4 atoms): 7 s (2 bands, 47 irreducible k-points) and 11 s (3 bands, 120 irreducible k-points) on 4 vCPUs (AMD EPYC).", "Together these used 2.5 vCPU-minutes."]}}